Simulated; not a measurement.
{"formula": "Cs2PdBr2F4", "space_group": "I4/mmm", "property": "refractive index and optical absorption", "method": {"name": "r²SCAN+rVV10 by independent particles, moved to HSE06's gap, without excitons, local fields, phonons or spin–orbit coupling", "program": "dft", "known_error": "In our tests on 54 crystals with direct gaps over 1.2 eV, it missed the refractive index measured below the gap by 3% on average, while Abbe numbers were about a quarter too high, and absorption near the edge was often only half the measured."}, "notes": ["The onsets share the error of HSE06's gap. We have no test on such crystals, and in our tests on nine compounds of Pd, Pt or Ir without moments, none an oxide, fluoride or chloride, HSE06 missed the measured gap by 0.3 eV on average, either way.", "Coordinates of k are in the reciprocal axes of the conventional cell."], "caution": "Some of these results are doubtful; see the notes after them.", "structure": {"cell": {"a": 7.11, "c": 8.083}, "sites": [["Cs", "4d", 0, 0.5, 0.25], ["Pd", "2a", 0, 0, 0], ["Br", "4e", 0, 0, 0.3056], ["F", "8h", 0.1927, 0.1927, 0]], "relaxed_in": "r²SCAN+rVV10", "starting_structure": "a calculated one from the Alexandria database"}, "values": {"refractive_index_at_long_wavelengths": 2.23, "electronic_permittivity": 5.36, "refractive_index_at_589_nm": 3.91, "refractive_index_at_589_nm_by_polarisation": {"across c": 1.86, "along c": 7.99}, "birefringence_at_long_wavelengths": 1.31, "birefringence_at_589_nm": 6.129, "abbe_number": null, "onset_of_direct_absorption_at_1_per_μm_eV": 1.95, "onset_above_band_gap_eV": 0.34, "onset_of_direct_absorption_at_10_per_μm_eV": 2.09, "direct_absorption_at_589_nm_per_μm": 15, "efficiency_of_an_ideal_solar_cell_0.5_μm_thick_by_direct_absorption_percent": 19.8}, "ground_state": {"method": "r²SCAN+rVV10", "program": "dft", "energy_above_hull_meV_per_atom": 33, "magnetic_order": "none"}, "notes_on_the_results": {"notes": ["Every transition is moved up by 0.76 eV, which makes the least direct gap 1.76 eV, as in HSE06. The band gap in HSE06 is 1.62 eV, and without phonons nothing is absorbed between the two.", "The transition across r²SCAN+rVV10's least direct gap, at the zone-boundary point k = (0, 0, 1), is forbidden or nearly so: its Kane energy 2|p|²/m is under 0.01 eV. The first transition at that point whose mean Kane energy is 1 eV or more lies 0.31 eV higher.", "Some polarisation reaches 1 per μm at 1.88 eV, and at 2.79 eV all of them do, a spread of 0.91 eV. By axis, it is first reached at 2.79 eV across c and 1.88 eV along c.", "Up to 9 eV, the mean ε₂, smoothed by 0.1 eV, has peaks of 16 at 2.2 eV, 2.2 at 5.6 eV and 7.3 at 6.6 eV.", "Light of 589 nm lies above the direct gap, so the index there is the real part of a complex one, which we haven't tested and which can change fast with the wavelength. The mean index doesn't rise from 656 nm to 486, where it is 2.93 and 1.90, so it has no Abbe number.", "The mean indices, the absorption, its onsets and the efficiency are from n and k averaged over the three principal polarisations, whose permittivities are the eigenvalues of the complex tensor. The electronic permittivity is the mean of those eigenvalues in the static limit, and so needn't be the mean index squared. At 589 nm the three polarisations have indices of 1.86, 1.86 and 7.99, and coefficients 4πk/λ of 0.01, 0.01 and 44 per μm. Where the polarisations differ much, a real film or powder can be far from their mean, depending on its grains' size and orientation.", "Sunlight (AM1.5G) offers 24.9 mA/cm² above the band gap of 1.62 eV, of which a film 500 nm thick on a mirror, with no reflection at its front, absorbs 16.4 by direct transitions. With only the radiative loss of a perfect absorber with that gap, a film's efficiency would be 19.8%.", "Spin–orbit coupling, which is left out, narrows the least direct gap by 0.12 eV, and may move the onsets by as much.", "The remaining notes are on the crystal's structure and ground state.", "In our tests on compounds of Rh, Ir, Pd, Pt or Au with oxygen or a halogen, so narrow a gap in r²SCAN+rVV10 was typically 45 to 65% narrower than HSE06's, which may itself be too wide."]}, "run_times": {"this_property": ["HSE06 single point with band energies (9 atoms, 5×5×5 k-mesh, bands at 3 k-points): 13 s on 16 vCPUs (Intel Xeon).", "r²SCAN+rVV10 single point with independent-particle optics (9 atoms, 5×5×5 k-mesh, 83 bands, k·p interpolation between the k-points): 36 s on 4 vCPUs (Intel Xeon).", "r²SCAN+rVV10 single point with independent-particle optics (9 atoms, 5×5×5 k-mesh, 1 k-point for the optics, 19 empty bands): 21 s on 4 vCPUs (Intel Xeon).", "Together these used 7.3 vCPU-minutes."]}}